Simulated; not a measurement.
{"formula": "La3Cu2Sn4", "space_group": "C2/m", "property": "relaxed structure and formation energy", "method": {"name": "r²SCAN", "program": "dft", "known_error": "On alloys and other crystals with few anions or none in our tests, it missed measured formation enthalpies by 0.05 eV per atom and volumes by 1.5% on average. Its competing phases and elements may have used any of our builds. Put on one zero, their energies agreed within 0.13 meV per atom in nine of ten, but about one magnetic run in fifty ended in another state."}, "notes": ["DFT took every step of the relaxation. No distortion of lower symmetry was looked for, except any that an order of spins or orbitals brings, so the crystal may be unstable against one.", "The values with spin–orbit coupling rest on a further run, with no atom moved. All the others leave it out.", "The hull is built from a list of measured and predicted phases of these elements, in the same method. Most of those were relaxed by a learned potential and then loosely by DFT, which in a few left the potential's cell as it was.", "In our tests the cohesive energies of 22 transition metals missed by 0.4 eV per atom on average, and a compound carries its elements' errors in proportion.", "The states at the Fermi level are averaged over about 0.1 eV.", "A label such as La1 counts that element's sites, in the structure's order.", "The formation energy is relative to double hcp La, fcc Cu and grey Sn.", "r²SCAN puts grey tin, the reference for Sn, about 0.1 eV per atom too far below white tin, the metal (against the real difference in Mehl et al., arXiv:2010.07168). So a metal's formation energy can be about 0.1 eV too high for each Sn atom, as our fit to measured intermetallics also finds, with a wide scatter. That changes its energy above the hull only where elemental Sn is a competing phase."], "caution": "Some of these results are doubtful; see the notes after them.", "structure": {"cell": {"a": 11.571, "b": 4.662, "c": 8.979, "beta": 105.07}, "sites": [["La", "2a", 0, 0, 0], ["La", "4i", 0.367, 0, 0.3142], ["Cu", "4i", 0.3186, 0, 0.6414], ["Sn", "4i", 0.0882, 0, 0.3986], ["Sn", "4i", 0.2923, 0, 0.925]], "relaxed_in": "r²SCAN", "before_relaxation": {"source": "a calculated one from the Alexandria database", "space_group": "C2/m", "cell": {"a": 11.61, "b": 4.68, "c": 9.004, "beta": 105.46}, "sites": [["La", "2a", 0, 0, 0], ["La", "4i", 0.3693, 0, 0.3122], ["Cu", "4i", 0.3112, 0, 0.6319], ["Sn", "4i", 0.0876, 0, 0.3965], ["Sn", "4i", 0.2923, 0, 0.9222]]}}, "values": {"formation_energy_eV_per_atom": -0.691, "energy_above_hull_meV_per_atom": 23, "cohesive_energy_eV_per_atom": 4.32, "band_gap_eV": 0.0, "states_at_fermi_level_per_eV_per_atom": 0.35, "unenhanced_sommerfeld_coefficient_mJ_per_K2_per_mol_of_atoms": 0.83, "density_g_per_cm3": 7.23, "volume_Å3_per_atom": 25.98, "magnetic_order": "none", "formation_energy_with_spin_orbit_eV_per_atom": -0.693, "band_gap_with_spin_orbit_eV": 0.0, "states_at_fermi_level_with_spin_orbit_per_eV_per_atom": 0.36, "dimensions_of_bonding": 3, "is_polar": false, "nearest_neighbours_Å": {"Cu–Sn": 2.63, "La–Cu": 3.13, "La–Sn": 3.29}, "neighbours": {"La1": "8 Sn (4 at 3.29, 2 at 3.46 and 2 at 3.62 Å)", "La2": "4 Cu (1 at 3.13, 2 at 3.26 and 1 at 3.55 Å), 8 Sn at 3.37 to 3.50 Å and 1 La at 3.91 Å", "Cu": "4 Sn (2 at 2.63, 1 at 2.64 and 1 at 2.97 Å), 4 La (1 at 3.13, 2 at 3.26 and 1 at 3.55 Å) and 2 Cu at 3.51 Å", "Sn1": "3 Cu (2 at 2.63 and 1 at 2.97 Å, the nearest two 125° apart), 1 Sn at 3.07 Å and 6 La at 3.40 to 3.50 Å", "Sn2": "1 Cu at 2.64 Å, 2 Sn at 2.98 Å and 6 La (2 at 3.29, 3 at 3.37 and 1 at 3.62 Å)"}, "lowest_mixture_of_other_formulas": [{"formula": "La4Cu2Sn5", "space_group": "C2/m", "share_of_atoms": 0.815, "formation_energy_eV_per_atom": -0.746, "structure_is_by_analogy": true}, {"formula": "LaCu2Sn2", "space_group": "P4/nmm", "share_of_atoms": 0.185, "formation_energy_eV_per_atom": -0.501, "structure_is_from": "the Materials Project"}], "energy_above_that_mixture_meV_per_atom": 10, "lower_form_from_a_second_start": {"space_group": "C2/m", "cell": {"a": 11.923, "b": 4.586, "c": 8.995, "beta": 101.89}, "sites": [["La", "2a", 0, 0, 0], ["La", "4i", 0.3422, 0, 0.3342], ["Cu", "4i", 0.3958, 0, 0.7153], ["Sn", "4i", 0.068, 0, 0.3845], ["Sn", "4i", 0.2879, 0, 0.9292]]}}, "notes_on_the_results": {"notes": ["Started from a learned potential's guess instead, DFT relaxes the crystal into another form, with space group C2/m and 26.74 Å³ per atom, which is 23 meV per atom lower.", "Neighbours in that form: La1 has 8 Sn (4 at 3.38, 2 at 3.39 and 2 at 3.62 Å) and 4 Cu at 3.47 Å. La2 has 4 Cu (1 at 3.25, 1 at 3.36 and 2 at 3.60 Å) and 8 Sn at 3.39 to 3.57 Å. Cu has 3 Sn at 2.53 Å and 6 La at 3.25 to 3.60 Å. Sn1 has 2 Cu at 2.53 Å (130° apart), 1 Sn at 2.89 Å and 6 La (2 at 3.39, 2 at 3.42 and 2 at 3.49 Å). Sn2 has 1 Cu at 2.53 Å, 2 Sn at 2.86 Å and 6 La at 3.38 to 3.62 Å.", "The other values and the later notes are of the crystal, and not of that form.", "The crystal lies 23 meV per atom above another structure of this formula, one from Alexandria in space group C2/m too but with its atoms arranged differently. That structure has a formation energy of −0.714 eV per atom and 26.7 Å³ per atom, and is listed with 9 atoms in its primitive cell. On its own mesh of k-points, that structure's gap is zero in r²SCAN.", "No lower state came from starting with parallel spins."]}, "run_times": {"relaxation_and_ground_state": ["The learned potential PET-MAD, first guess at the structure, which DFT may not use (9 atoms): 10 s on 4 vCPUs (Intel Xeon).", "r²SCAN single point, 6 runs (9 atoms): from 17 s (162 k-points, light settings) to 23 s (50 k-points, spin-polarised) on 4 vCPUs (AMD EPYC), summing to 1.9 min.", "r²SCAN single point, 12 runs: from 9 s (9 atoms, 162 k-points, spin-polarised, light settings) to 29 s (18 atoms, 90 k-points, spin-polarised, light settings) on 16 vCPUs (AMD EPYC), summing to 3.0 min.", "r²SCAN relaxation, 5 runs (9 atoms): from 9 s (72 k-points, 4 steps) to 31 s (450 k-points, 6 steps) on 16 vCPUs (AMD EPYC), summing to 95 s.", "r²SCAN single point with band energies (9 atoms, 200 k-points, bands at 282 k-points): 19 s on 16 vCPUs (AMD EPYC).", "r²SCAN single point with density of states (9 atoms, 100 k-points, 800-point k-mesh for the density of states): 18 s on 16 vCPUs (AMD EPYC).", "r²SCAN+SOC single point with density of states (9 atoms, 100 k-points, 800-point k-mesh for the density of states): 53 s on 16 vCPUs (AMD EPYC).", "Together these used 1.8 vCPU-hours."]}}